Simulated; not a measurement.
{"formula": "KCe(CO3)(PO4)", "space_group": "P2_1", "property": "effective masses", "method": {"name": "r²SCAN without spin–orbit coupling or phonons, as the bare bands' conductivity masses, averaged over each edge's carriers at 300 K", "program": "The DFT code and BoltzTraP2 26.3.1"}, "notes": ["A carrier's mass is the harmonic mean over directions.", "The distance to the next band is the least at one k-point, among the states within 0.1 eV of the edge.", "A density-of-states mass gives the effective density of states at 300 K, and can lie under the conductivity mass where a band isn't parabolic.", "Values are capped at 50 mₑ. A heavier mass is only rough, and the interpolation's noise can make it far too light.", "Coordinates of k are in the reciprocal axes of the conventional cell.", "The remaining notes are on the crystal's structure and ground state.", "The gap in r²SCAN is typically 20 to 30% too narrow, by our tests."], "caution": "Some of these results are doubtful; see the notes after them.", "structure": {"cell": {"a": 4.404, "b": 6.966, "c": 10.318, "beta": 88.51}, "sites": [["K", "2a", 0.1502, 0, 0.1465], ["Ce", "2a", 0.2343, 0.9637, 0.6632], ["C", "2a", 0.5673, 0.9421, 0.898], ["P", "2a", 0.3586, 0.4644, 0.5882], ["O", "2a", 0.24, 0.4701, 0.4488], ["O", "2a", 0.278, 0.9772, 0.8835], ["O", "2a", 0.2625, 0.6414, 0.6688], ["O", "2a", 0.2564, 0.2854, 0.6651], ["O", "2a", 0.2964, 0.9627, 0.4355], ["O", "2a", 0.284, 0.4262, 0.2135], ["O", "2a", 0.3228, 0.4211, 0.994]], "relaxed_in": "r²SCAN", "starting_structure": "a calculated one from the Alexandria database"}, "values": {"electron_mass_mₑ": "over 50", "electron_masses_by_direction_mₑ": {"along a": 26, "along b": "over 50", "along c": "over 50"}, "electron_density_of_states_mass_mₑ": 33, "effective_density_of_conduction_states_at_300_K_per_cm3": 4.8e+21, "conduction_bottom_at": "zone-boundary point k = (0, 0, 0.5)", "distance_to_the_next_conduction_band_eV": 0.0, "hole_mass_mₑ": 11, "hole_masses_by_direction_mₑ": {"along a": 4.0, "normal to the ab plane": "over 50", "along b": "over 50"}, "hole_density_of_states_mass_mₑ": 13, "effective_density_of_valence_states_at_300_K_per_cm3": 1.1e+21, "valence_top_at": "zone-boundary point k = (0.5, 0, 0)", "distance_to_the_next_valence_band_eV": 0.0}, "ground_state": {"method": "r²SCAN", "program": "dft", "energy_above_hull_meV_per_atom": 24, "magnetic_order": "none"}, "notes_on_the_results": {"notes": ["Electrons, whose edge lies at the zone-boundary point k = (0, 0, 0.5): 26.1 mₑ along a, 530 along b and 30000 along c, with a harmonic mean of 75. Their density-of-states mass, with all bands and valleys, is 33.2 mₑ. At the edge's own wavevector, the next band lies 0.01 eV higher. Among the states within 0.1 eV of the edge, that vertical distance falls to zero.", "Holes, whose edge lies at the zone-boundary point k = (0.5, 0, 0): 4.05 mₑ along a, 68 normal to the ab plane and 170 along b, with a harmonic mean of 11.2. Their density-of-states mass, with all bands and valleys, is 12.8 mₑ. At the edge's own wavevector, the next band lies 0.03 eV lower. Among the states within 0.1 eV of the edge, that vertical distance falls to zero.", "HSE06 puts the conduction bottom at Γ, so the electrons' masses may differ from these.", "The gap of these bands, 1.39 eV, is well under HSE06's with spin–orbit coupling, 2.72, so their edges may be other states than the real ones, or have other shapes.", "The conduction band may be cerium's 4f, which r²SCAN misplaces.", "The remaining notes are on the crystal's structure and ground state.", "The crystal's relaxation moved far from the starting structure."], "on_the_method": {"known_error": "We have no test on bands as narrow as its electrons' and holes', whose masses depend strongly on the functional, and whose real carriers often hop as small polarons."}}, "run_times": {"this_property": ["r²SCAN single point with band energies, 4 runs (22 atoms, 30 k-points): from 20 s (bands at 54 k-points) to 1.7 min (bands at 320 k-points) on 16 vCPUs (Intel Xeon), summing to 3.4 min.", "BoltzTraP2, band interpolation and Boltzmann transport (22 atoms, 14 bands, 179 irreducible k-points): 6 s on 4 vCPUs (Intel Xeon).", "Together these used 55 vCPU-minutes."]}}